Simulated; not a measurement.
{"formula": "BeCdSn2P4", "space_group": "I-4", "property": "second-order optical susceptibility", "method": {"name": "r²SCAN perturbation theory to third order, for the electrons at low frequency with the ions held", "program": "The DFT code, with our own scripts for the figures over directions", "known_error": "In our tests on CdTe, ZnGeP₂, GaAs and ZnO, whose gaps in r²SCAN are under 1.5 eV, the largest entries were 1.2, 1.2, 1.35 and 3.2 times those measured with infrared light (ZnO's by Zu et al., arXiv:2304.14532), and a smaller entry was far rougher."}, "notes": ["The response has local fields but no excitons, and keeps r²SCAN's own gap, which is about 1.2 eV on its k-mesh, though a mesh can miss the band edges.", "d is half of χ⁽²⁾, in Voigt's notation with x, y and z along a, b and c. Symmetry, and Kleinman's at low frequency, gives the entries that aren't listed, and all change sign in the inverted crystal.", "A powder's d is Kurtz and Perry's root mean square over orientations, which ignores phase matching. The largest d is a size, without its sign.", "The values leave out spin–orbit coupling.", "The remaining notes are on the crystal's structure and ground state.", "The gap in r²SCAN is typically 20 to 30% too narrow, by our tests."], "values": {"powder_d_pm_per_V": 52.0, "largest_d_with_pump_and_harmonic_polarised_alike_pm_per_V": 71.0, "light_polarised_for_that_d": "at θ = 55° from z and φ = 34° from x", "d_pm_per_V": {"d14": -57.3, "d31": -22.3}, "refractive_indices_for_light_polarised": {"across c": 3.215, "along c": 3.222}, "miller_ratio_pm_per_V": 0.064}, "structure": {"cell": {"a": 5.638, "c": 11.347}, "sites": [["Be", "2a", 0, 0, 0], ["Cd", "2c", 0, 0.5, 0.25], ["Sn", "2b", 0, 0, 0.5], ["Sn", "2d", 0, 0.5, 0.75], ["P", "8g", 0.2232, 0.2279, 0.8858]], "relaxed_in": "r²SCAN", "starting_structure": "a calculated one from the Open Quantum Materials Database"}, "ground_state": {"method": "r²SCAN", "program": "dft", "energy_above_hull_meV_per_atom": 28, "magnetic_order": "none"}, "notes_on_the_results": {"notes": ["Miller's ratio is the powder's d over the cube of the mean linear susceptibility. The run bounds its own numerical error at 0.02 pm/V in an entry of d."]}, "run_times": {"this_property": ["r²SCAN DFPT Raman tensors and χ⁽²⁾ with their ground state (8 atoms, 4×4×4 k-mesh, 9×9×9 k-mesh for the density and further k-points of its own for the field's response): 14 min on 16 vCPUs (AMD EPYC)."]}}